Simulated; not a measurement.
{"formula": "C12H10O4PbS2", "space_group": "C2/c", "property": "electric field gradients and quadrupole couplings", "method": {"name": "r²SCAN+rVV10", "program": "dft", "known_error": "In our tests on 74 crystals, 83 quadrupole couplings of various elements lay typically 10% from the measured ones, and within 25% four times in five, though small ones can be far off."}, "notes": ["The gradients are for atoms at rest. Vzz is the tensor's principal value of largest size. A coupling is the size of eQVzz/h, for the isotope's tabulated quadrupole moment Q (Stone, IAEA, INDC(NDS)-0833, 2021). A site's number counts its element's sites in the structure's order.", "Spin–orbit coupling is left out, which can move the gradients at and beside Pb. In our tests it moved some heavy elements' by next to nothing, and Bi's in Bi₂Se₃ by over half.", "We haven't compared a gradient at Pb with measurement, so the known error doesn't cover it.", "Our tests had no ²H. Where water or a CH₃, NH₃ or NH₄ group turns, a measured coupling is an average, and can be far smaller."], "caution": "Some of these results are doubtful; see the notes after them.", "structure": {"cell": {"a": 19.578, "b": 3.969, "c": 16.488, "beta": 90.18}, "sites": [["Pb", "4e", 0, 0.1614, 0.25], ["H", "8f", 0.0476, 0.4708, 0.0457], ["H", "8f", 0.0553, 0.0386, 0.0267], ["H", "8f", 0.12, 0.2564, 0.0827], ["H", "8f", 0.2383, 0.4446, 0.2783], ["H", "8f", 0.2305, 0.1907, 0.5784], ["C", "8f", 0.0845, 0.2712, 0.0317], ["C", "8f", 0.0974, 0.2537, 0.8784], ["C", "8f", 0.1216, 0.339, 0.9557], ["C", "8f", 0.1415, 0.3257, 0.8106], ["C", "8f", 0.2039, 0.4904, 0.8269], ["C", "8f", 0.2226, 0.4325, 0.4038], ["O", "8f", 0.0379, 0.1162, 0.8705], ["O", "8f", 0.1825, 0.5081, 0.4668], ["S", "8f", 0.1185, 0.2206, 0.7142]], "relaxed_in": "r²SCAN+rVV10", "starting_structure": "a measured one from the Crystallography Open Database"}, "values": {"sites": {"Pb": {"Vzz_1e21_V_per_m2": 23.1, "asymmetry": 0.15}, "H1": {"Vzz_1e21_V_per_m2": 2.68, "asymmetry": 0.03, "isotope": "2H", "quadrupole_coupling_size_MHz": 0.185, "highest_NQR_line_MHz": 0.14}, "H2": {"Vzz_1e21_V_per_m2": 2.8, "asymmetry": 0.01, "isotope": "2H", "quadrupole_coupling_size_MHz": 0.194, "highest_NQR_line_MHz": 0.146}, "H3": {"Vzz_1e21_V_per_m2": 2.75, "asymmetry": 0.05, "isotope": "2H", "quadrupole_coupling_size_MHz": 0.19, "highest_NQR_line_MHz": 0.145}, "H4": {"Vzz_1e21_V_per_m2": 2.89, "asymmetry": 0.06, "isotope": "2H", "quadrupole_coupling_size_MHz": 0.2, "highest_NQR_line_MHz": 0.153}, "H5": {"Vzz_1e21_V_per_m2": 2.83, "asymmetry": 0.11, "isotope": "2H", "quadrupole_coupling_size_MHz": 0.195, "highest_NQR_line_MHz": 0.152}, "C1": {"Vzz_1e21_V_per_m2": 1.12, "asymmetry": 0.6}, "C2": {"Vzz_1e21_V_per_m2": 1.98, "asymmetry": 0.98}, "C3": {"Vzz_1e21_V_per_m2": -3.42, "asymmetry": 0.71}, "C4": {"Vzz_1e21_V_per_m2": 2.92, "asymmetry": 0.64}, "C5": {"Vzz_1e21_V_per_m2": 2.35, "asymmetry": 0.25}, "C6": {"Vzz_1e21_V_per_m2": -3.78, "asymmetry": 0.47}, "O1": {"Vzz_1e21_V_per_m2": 12.9, "asymmetry": 0.57, "Vzz_axis": "towards a neighbouring C", "isotope": "17O", "quadrupole_coupling_size_MHz": 8.01, "highest_NQR_line_MHz": 2.27}, "O2": {"Vzz_1e21_V_per_m2": 13.6, "asymmetry": 0.29, "Vzz_axis": "at 31° to its shortest bond (to C)", "isotope": "17O", "quadrupole_coupling_size_MHz": 8.39, "highest_NQR_line_MHz": 2.48}, "S": {"Vzz_1e21_V_per_m2": 16.0, "asymmetry": 0.56, "isotope": "33S", "quadrupole_coupling_size_MHz": 26.8, "highest_NQR_line_MHz": 14.1}}}, "ground_state": {"method": "r²SCAN+rVV10", "program": "dft", "energy_above_hull_meV_per_atom": 269, "magnetic_order": "none"}, "notes_on_the_results": {"notes": ["By Löwdin's projections, O1's p orbital along the axis of Vzz holds 1.40 electrons, and the two across it 1.73 each on average; O2's p orbital along the axis of Vzz holds 1.28 electrons, and the two across it 1.67 each on average. These counts move charge from anions to cations, so they compare only between sites with like neighbours, and to about 0.03 electron. In our tests such counts followed large changes of a gradient, but not always those of about 10%.", "Where the asymmetry is near 1, Vzz's sign and axis say little.", "The remaining notes are on the crystal's structure and ground state.", "In our tests on crystals of molecules, so narrow a gap in r²SCAN+rVV10 was typically 25 to 40% narrower than HSE06's, which may itself be too narrow."]}, "run_times": {"this_property": ["r²SCAN+rVV10 single point with electric field gradients (58 atoms, 80 k-points): 20 s on 16 vCPUs (AMD EPYC).", "r²SCAN+rVV10 single point (58 atoms, 80 k-points): 53 s on 16 vCPUs (Intel Xeon).", "Together these used 19 vCPU-minutes."]}}